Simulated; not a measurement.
{"formula": "Li2MgNiF6", "space_group": "R3", "property": "refractive index and optical absorption", "method": {"name": "r²SCAN+U by independent particles, moved to HSE06's gap, without excitons, local fields, phonons or spin–orbit coupling", "program": "dft", "known_error": "We have no test on magnets, and in our tests on 54 other crystals with direct gaps over 1.2 eV, it missed the refractive index measured below the gap by 3% on average."}, "notes": ["In a magnet one shift for all transitions is crude, and those within an ion's own shell, which colour many such crystals, are missing.", "The onsets share the error of HSE06's gap. In our tests on 44 magnetic insulators of 3d metals, HSE06 missed the measured gap, mostly an edge of absorption, by 0.7 eV on average, and was usually too wide.", "Coordinates of k are in the reciprocal axes of the conventional cell.", "The remaining notes are on the crystal's structure and ground state.", "In our tests on five chlorides and bromides, the gap in r²SCAN with a U was up to 1.5 eV too narrow. We have tested no fluoride, whose gap may be several eV too narrow.", "r²SCAN+U can choose the wrong magnetic order, or give one to a crystal that really has none."], "caution": "The crystal's structure or ground state is in some doubt; see the notes after the results.", "values": {"refractive_index_at_long_wavelengths": 1.44, "electronic_permittivity": 2.06, "refractive_index_at_589_nm": 1.44, "birefringence_at_long_wavelengths": 0.002, "birefringence_at_589_nm": 0.002, "abbe_number": 97, "onset_of_direct_absorption_at_1_per_μm_eV": 6.71, "onset_above_band_gap_eV": 0.12, "onset_of_direct_absorption_at_10_per_μm_eV": 8.21, "direct_absorption_at_589_nm_per_μm": 0, "efficiency_of_an_ideal_solar_cell_0.5_μm_thick_by_direct_absorption_percent": 0.0}, "structure": {"cell": {"a": 5.018, "c": 13.703}, "sites": [["Li", "3a", 0, 0, 0], ["Li", "3a", 0, 0, 0.4983], ["Mg", "3a", 0, 0, 0.2054], ["Ni", "3a", 0, 0, 0.7037], ["F", "9b", 0.0258, 0.6756, 0.2771], ["F", "9b", 0.0295, 0.3559, 0.7783]], "relaxed_in": "r²SCAN+U (U = 2.4 eV on Ni)", "starting_structure": "a calculated one from the Alexandria database"}, "ground_state": {"method": "r²SCAN+U", "program": "dft", "energy_above_hull_meV_per_atom": 13, "magnetic_order": "ferromagnetic", "kind_of_order_is_decided_in_this_method": false}, "notes_on_the_results": {"notes": ["Every transition is moved up by 1.11 eV, which makes the least direct gap 6.59 eV, as in HSE06. That is also its band gap.", "The transition across r²SCAN+U's least direct gap, at the zone-boundary point k = (0, 0.5, 1), is forbidden or nearly so: its Kane energy 2|p|²/m is under 0.01 eV. No transition at that point up to 3.0 eV higher has a mean Kane energy of 1 eV.", "Up to 14 eV, the mean ε₂, smoothed by 0.1 eV, has peaks of 0.63 at 8.4 eV, 0.87 at 10.4 eV and 1.1 at 13.4 eV.", "The remaining notes are on the crystal's structure and ground state.", "The magnetic order is undecided, since the lowest states are too close to rank with confidence.", "The gap depends on the order: in r²SCAN+U and on the same k-points, another state, with opposed spins and no net moment, has a gap that is 0.10 eV wider."]}, "run_times": {"this_property": ["HSE06 single point (10 atoms, 4×4×4 k-mesh, spin-polarised): 21 s on 16 vCPUs (Intel Xeon).", "r²SCAN+U single point with independent-particle optics (10 atoms, 8×8×8 k-mesh, 69 bands, k·p interpolation between the k-points, spin-polarised): 33 s on 16 vCPUs (Intel Xeon).", "r²SCAN+U single point with independent-particle optics (10 atoms, 8×8×8 k-mesh, 1 k-point for the optics, 23 empty bands, spin-polarised): 36 s on 16 vCPUs (Intel Xeon).", "Together these used 24 vCPU-minutes."]}}